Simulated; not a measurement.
{"material": "GaN with Mg on 25% of the cation sites and Nb on 12.5% of the cation sites, stress-free", "wanted": "its permittivity, stiffness and piezoelectric constants", "series": ["GaN with 2n Mg on cation sites and n Nb on cation sites, in a cell of 48 formula units, stress-free: the number n changes", "GaN with 12 X on cation sites and 6 Nb on cation sites, in a cell of 48 formula units, stress-free: the element X changes", "GaN with 12 Mg on cation sites and 6 X on cation sites, in a cell of 48 formula units, stress-free: the element X changes"], "method": "Plane-wave PAW DFT in our DFT code, at 0 K, in a neutral periodic cell of 48 formula units, Ga30Mg12Nb6N48, with a smooth cutoff centred at 570 eV (510 in HSE06). Structures were searched with the learned potential PET-MAD, and relaxed on the forces of r²SCAN+rVV10. The cations are in one fixed quasi-random arrangement. The cell's a and c are relaxed, and it keeps its hexagonal shape. Values in r²SCAN, PBEsol, LDA and HSE06 are each relaxed again in that functional, on its own lattice. Gaps are between the last filled and the first empty level on four k-points that include Γ, after a search for lower electronic states. Optical permittivities and Born charges are by perturbation theory, on k-points that our DFT code refines. The ions' harmonic response, the stiffness and the Berry phases are by finite differences on a shifted 2×2×2 k-mesh, and in HSE06 on those four points.", "definitions": "Permittivities are relative and at fixed strain, stiffnesses are at fixed field, and piezoelectric constants are the proper ones. All are those of one domain, with no part from moving walls, hopping defects or a change of phase. Axis 3 is c, from a cation to the anion that it bonds along c, and the tensors are averaged about it. d33f = e33/C33 and e31f = e31 − e33·C13/C33 are a clamped film's, kt² = e33²/(e33² + ε₀·ε33·C33), and the sound speed is the longitudinal one at open circuit. The effective polar frequency is that at which one vibration with all the Born charges' strength would give the ions' part of the permittivity. The shifts are means along axis 3, for a field or a strain along it, and linearity is tested only there. Coordinations are Hoppe's effective ones.", "known_errors": ["Mean errors of r²SCAN+rVV10 against measurements at room temperature, with marks that were set beforehand: undoped wurtzites' stiffness, 5% on 15 values (mark 10%); undoped wurtzites' piezoelectric constants, 17% on 6 values (mark 20%); undoped wurtzites' static permittivity, 8% on 5 values (mark 15%); d33 in wurtzite alloys other than AlScN, 57% on 4 values (mark 30%), which misses; their gain in d33, 37% on 6 changes with doping (mark 50%); wurtzites' optical permittivity, 12% on 11 values (mark 10%) and 37% on 5 changes with doping (mark 50%), which misses.", "For GaN alone, the sizes were off by these amounts: static permittivity +0 to +1% (2 values); stiffness −2 to +5% (5 values); optical permittivity +1% (1 value).", "Most alloys' measured values are films' or resonators', and laboratories differ by up to about half, so that error may not all be the method's. Strained films, GaN's piezoelectric constants and hosts other than AlN, GaN and ZnO weren't checked against measurements.", "Against denser k-meshes, in three alloys, the semilocal permittivities, stiffnesses and e33 moved by 0.2% at most, and the shears' e by under 2%.", "In 8 polar cells VASP, along our DFT code's patterns of shifts, differed on average by 12.6% in the ions' part of ε33, 1.2% in e33 and 0.3% in C33.", "In 12 nitride alloys, the standard deviation between two or three quasi-random arrangements was 0 to 8% in e33, 1 to 12% in d33f and 0 to 5% in ε33."], "phases": {"wurtzite": {"static_permittivity_33": {"r²SCAN+rVV10": 12.78, "r²SCAN": 12.89, "PBEsol": 13.76, "LDA": 13.31, "HSE06": 12.61}, "static_permittivity_11": {"r²SCAN+rVV10": 10.81, "r²SCAN": 10.9, "PBEsol": 11.56, "LDA": 11.17, "HSE06": 10.59}, "optical_permittivity_33": {"r²SCAN+rVV10": 5.99, "r²SCAN": 5.95, "PBEsol": 6.6, "LDA": 6.5, "HSE06": 5.52}, "optical_permittivity_11": {"r²SCAN+rVV10": 5.73, "r²SCAN": 5.7, "PBEsol": 6.28, "LDA": 6.17, "HSE06": 5.34}, "e33_C_per_m2": {"r²SCAN+rVV10": 1.28, "r²SCAN": 1.18, "PBEsol": 1.27, "LDA": 1.4, "HSE06": 1.17}, "e31_C_per_m2": {"r²SCAN+rVV10": -0.42, "r²SCAN": -0.38, "PBEsol": -0.42, "LDA": -0.46, "HSE06": -0.37}, "e15_C_per_m2": {"r²SCAN+rVV10": -0.25, "r²SCAN": -0.22, "PBEsol": -0.25, "LDA": -0.28, "HSE06": -0.22}, "d33_pm_per_V": {"r²SCAN+rVV10": 7.2, "r²SCAN": 6.5, "PBEsol": 7.7, "LDA": 8.2, "HSE06": 6.5}, "d31_pm_per_V": {"r²SCAN+rVV10": -2.8, "r²SCAN": -2.6, "PBEsol": -3.1, "LDA": -3.3, "HSE06": -2.5}, "d15_pm_per_V": {"r²SCAN+rVV10": -3.3, "r²SCAN": -2.9, "PBEsol": -3.6, "LDA": -3.9, "HSE06": -2.8}, "d33f_pm_per_V": {"r²SCAN+rVV10": 4.95, "r²SCAN": 4.58, "PBEsol": 5.25, "LDA": 5.47, "HSE06": 4.53}, "e31f_C_per_m2": {"r²SCAN+rVV10": -0.92, "r²SCAN": -0.83, "PBEsol": -0.94, "LDA": -1.04, "HSE06": -0.82}, "thickness_coupling_kt2_percent": {"r²SCAN+rVV10": 5.3, "r²SCAN": 4.5, "PBEsol": 5.2, "LDA": 6.1, "HSE06": 4.6}, "C33_GPa": {"r²SCAN+rVV10": 260, "r²SCAN": 258, "PBEsol": 243, "LDA": 257, "HSE06": 259}, "C11_GPa": {"r²SCAN+rVV10": 283, "r²SCAN": 280, "PBEsol": 265, "LDA": 282, "HSE06": 285}, "C12_GPa": {"r²SCAN+rVV10": 124, "r²SCAN": 120, "PBEsol": 117, "LDA": 127, "HSE06": 120}, "C13_GPa": {"r²SCAN+rVV10": 102, "r²SCAN": 99, "PBEsol": 98, "LDA": 106, "HSE06": 99}, "C44_GPa": {"r²SCAN+rVV10": 75, "r²SCAN": 76, "PBEsol": 69, "LDA": 72, "HSE06": 78}, "sound_speed_along_c_km_per_s": {"r²SCAN+rVV10": 7.26, "r²SCAN": 7.23, "PBEsol": 7.03, "LDA": 7.16, "HSE06": 7.24}, "gap_eV": {"r²SCAN+rVV10": 1.56, "r²SCAN": 1.57, "PBEsol": 1.28, "LDA": 1.23, "HSE06": 2.5}, "lattice_constants_A": {"r²SCAN+rVV10": [3.26, 5.215], "r²SCAN": [3.267, 5.229], "PBEsol": [3.265, 5.224], "LDA": [3.235, 5.174], "HSE06": [3.266, 5.221]}, "what_explains_them_in_r²SCAN+rVV10": {"c_over_a": 1.6, "mean_u": 0.3811, "least_and_most_buckling_of_a_column_A": [0.51, 0.72], "volume_per_cation_site_A3": 24.01, "density_g_per_cm3": 5.207, "by_element": {"Ga": {"coordination": 3.9, "bond_A": 1.951, "bader_charge_e": 1.64, "born_charge_11_33_e": [2.75, 2.8], "shift_against_N_pm_per_MV_per_cm": 0.31, "shift_against_N_pm_per_percent_of_strain": 0.89}, "Nb": {"coordination": 3.9, "bond_A": 1.951, "bader_charge_e": 2.36, "born_charge_11_33_e": [3.98, 4.53], "shift_against_N_pm_per_MV_per_cm": 0.26, "shift_against_N_pm_per_percent_of_strain": 1.55}, "Mg": {"coordination": 3.9, "bond_A": 2.048, "bader_charge_e": 1.7, "born_charge_11_33_e": [1.86, 2.09], "shift_against_N_pm_per_MV_per_cm": 0.31, "shift_against_N_pm_per_percent_of_strain": 1.31}, "N": {"coordination": 3.9, "bond_A": 1.974, "bader_charge_e": -1.75, "born_charge_11_33_e": [-2.68, -2.84]}}, "largest_shear_stress_that_the_held_shape_leaves_GPa": 0.3, "effective_polar_frequency_11_33_per_cm": [523, 479], "ions'_part_of_the_permittivity_33": {"linear": 6.79, "between fields of ±1 MV/cm": 6.8}, "with_the_ions_clamped": {"e33_C_per_m2": -0.79, "C33_GPa": 389}, "ions'_part_of_e33_C_per_m2": {"linear": 2.08, "between strains of ±0.5%": 2.08}}}}, "changes": {"from": "GaN, stress-free", "the wurtzite phase's static permittivity along c": {"r²SCAN+rVV10": 2.24, "r²SCAN": 2.26, "PBEsol": 2.57, "LDA": 2.61, "HSE06": 2.33, "methods_agree_on_the_sign": "yes"}, "the wurtzite phase's e33, in C/m²": {"r²SCAN+rVV10": 0.49, "r²SCAN": 0.45, "PBEsol": 0.52, "LDA": 0.59, "HSE06": 0.4, "methods_agree_on_the_sign": "yes"}, "the wurtzite phase's d33 with its plane clamped, in pm/V": {"r²SCAN+rVV10": 2.99, "r²SCAN": 2.76, "PBEsol": 3.29, "LDA": 3.49, "HSE06": 2.61, "methods_agree_on_the_sign": "yes"}, "the wurtzite phase's thickness coupling kt², in %": {"r²SCAN+rVV10": 3.7, "r²SCAN": 3.1, "PBEsol": 3.7, "LDA": 4.4, "HSE06": 3.0, "methods_agree_on_the_sign": "yes"}, "the wurtzite phase's C33, in GPa": {"r²SCAN+rVV10": -144, "r²SCAN": -141, "PBEsol": -139, "LDA": -152, "HSE06": -142, "methods_agree_on_the_sign": "yes"}}, "r²SCAN+rVV10_structure_of_the_wurtzite_phase": {"cell_A": [[9.781, 0.0, 0.0], [0.0, 11.294, 0.0], [0.0, 0.0, 10.431]], "fractional_positions": {"Ga": "0.9970 0.9999 0.9887; 0.1660 0.2509 0.9933; 0.9923 0.0013 0.5046; 0.1675 0.2567 0.4987; 0.9934 0.1677 0.7532; 0.1589 0.4203 0.7572; 0.9967 0.6600 0.2469; 0.1697 0.9229 0.2469; 0.9973 0.4886 0.5020; 0.9858 0.6605 0.7563; 0.1615 0.9259 0.7603; 0.3384 0.1669 0.2577; 0.5050 0.4097 0.2561; 0.5036 0.2505 0.4958; 0.3373 0.4922 0.9961; 0.5089 0.7524 0.9878; 0.5034 0.9285 0.2594; 0.5057 0.9169 0.7568; 0.8262 0.2498 0.9903; 0.6627 0.1628 0.2529; 0.6648 0.0003 0.5017; 0.8281 0.2525 0.5033; 0.6716 0.1629 0.7551; 0.8310 0.4161 0.7537; 0.6643 0.4969 0.9925; 0.8277 0.9196 0.2539; 0.6738 0.4930 0.5047; 0.8306 0.7537 0.5034; 0.6734 0.6622 0.7568; 0.8327 0.9182 0.7557", "Nb": "0.9996 0.1651 0.2451; 0.1620 0.7521 0.4919; 0.3326 0.1665 0.7444; 0.3328 0.6668 0.2424; 0.3319 0.6679 0.7562; 0.6729 0.6653 0.2446", "Mg": "0.1625 0.4174 0.2498; 0.9986 0.5013 0.0000; 0.1575 0.7552 0.9960; 0.3358 0.9993 0.0007; 0.5043 0.2523 0.0002; 0.3377 0.0020 0.4950; 0.5062 0.4169 0.7532; 0.3334 0.4912 0.4998; 0.5097 0.7515 0.5014; 0.6687 0.0004 0.9982; 0.8370 0.4164 0.2478; 0.8412 0.7525 0.9914", "N": "0.9987 0.9972 0.1906; 0.1671 0.2385 0.1846; 0.9989 0.1650 0.4359; 0.1588 0.4143 0.4449; 0.9995 0.0038 0.6882; 0.1610 0.2519 0.6904; 0.9996 0.1704 0.9408; 0.1740 0.4123 0.9411; 0.9999 0.5074 0.1932; 0.1658 0.7532 0.2035; 0.9967 0.6672 0.4446; 0.1534 0.9149 0.4382; 0.9976 0.4985 0.6898; 0.1666 0.7570 0.6810; 0.0039 0.6645 0.9295; 0.1612 0.9247 0.9397; 0.3346 0.0018 0.2023; 0.5005 0.2481 0.1992; 0.3311 0.1769 0.4444; 0.5113 0.4150 0.4416; 0.3335 0.9977 0.6965; 0.5018 0.2412 0.6862; 0.3281 0.1712 0.9250; 0.5000 0.4225 0.9464; 0.3429 0.5044 0.1925; 0.5011 0.7533 0.1906; 0.3288 0.6698 0.4306; 0.5090 0.9177 0.4404; 0.3236 0.5096 0.6989; 0.4998 0.7438 0.6992; 0.3380 0.6641 0.9431; 0.5005 0.9095 0.9372; 0.6676 0.0002 0.1971; 0.8341 0.2384 0.1863; 0.6698 0.1657 0.4418; 0.8337 0.4125 0.4447; 0.6675 0.9981 0.6888; 0.8335 0.2491 0.6890; 0.6704 0.1686 0.9345; 0.8259 0.4126 0.9391; 0.6601 0.5047 0.1892; 0.8362 0.7537 0.1984; 0.6785 0.6597 0.4303; 0.8339 0.9171 0.4418; 0.6758 0.5049 0.6881; 0.8303 0.7525 0.6877; 0.6659 0.6626 0.9434; 0.8396 0.9218 0.9353"}}, "run_times": ["one phase's search with PET-MAD, and its r²SCAN+rVV10 relaxations in our DFT code, 2 runs (96 atoms): 158 to 266 s each on 8 vCPUs (AMD EPYC).", "r²SCAN+rVV10 relaxations and responses to fields and strains, for 1 phase, in our DFT code (96 atoms): 114 s on one H200.", "the phases relaxed again in r²SCAN, in our DFT code, with steps from PET-MAD (96 atoms): 156 s on 8 vCPUs (Intel Xeon).", "r²SCAN relaxations and responses to fields and strains, for 1 phase, in our DFT code (96 atoms): 71 s on one H200.", "the phases relaxed again in PBEsol, in our DFT code, with steps from PET-MAD (96 atoms): 95 s on 8 vCPUs (Intel Xeon).", "PBEsol relaxations and responses to fields and strains, for 1 phase, in our DFT code (96 atoms): 73 s on one H200.", "the phases relaxed again in LDA, in our DFT code, with steps from PET-MAD (96 atoms): 67 s on 8 vCPUs (AMD EPYC).", "LDA relaxations and responses to fields and strains, for 1 phase, in our DFT code (96 atoms): 57 s on one H200.", "HSE06 relaxations and responses to fields and strains, for 1 phase, in our DFT code (96 atoms): 209 s on one H200."]}